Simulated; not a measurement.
{"material": "amorphous SiO₂/largely crystalline HfO₂ with an oxide layer of 75% Ag and 25% Mg", "family": "dipole layers between amorphous silica and largely crystalline hafnia", "design": {"dopant": "Mg", "codopant": "Ag", "share": 75}, "added_cations_1e14_per_cm2": {"Ag": 5.44, "Mg": 1.81}, "method": "Learned potentials made this structure. NEP89 quenched the two films, and PET-MAD relaxed them, and then, with every mass set to 25 u, melted the middle of the stack at 5000 K, held it at 3200 K for 4.5 ps, cooled it to 1400 K in 9 ps and then to 100 K, and relaxed it. r²SCAN at 500 eV (PAW, Γ point, dipole correction) then relaxed it for up to 12 steps, towards 0.12 eV/Å. Atoms tagged 0 stayed where the potentials put them, and those tagged 2 moved as one body. The undoped stacks' and crystalline oxides' values were calculated beforehand in the DFT code, with the same PAW files. A threshold shift is the vacuum step of a blank, which is the same stack with a layer of HfO₂, less this stack's.", "check_against_measurements": "This method missed its check: for six elements, differences between mean shifts were 0.32 V off, where 0.25 was allowed and predicting no change gives 0.44. That supports a large change's direction, and not its size. The other quantities are unchecked. No measured shift was compared for Ag.", "limits": "There is no silicon channel, gate metal or fixed charge, and the layer was put at the interface by hand. The potentials have no explicit long-range electrostatics. PET-MAD's energies favour large dipoles more than r²SCAN's do, so it probably exaggerates differences between layers. The slab's free faces can set its gap. The melt's height is fixed by an assumed volume for each oxide, which the added thickness mostly repeats.", "note": "This is one small glass. Its step scatters from glass to glass by 0.6 to 1.2 V, depending on the layer, so only the mean of many is a prediction. A state's shares are as the DFT code divides it among the atoms, and another division would give other shares.", "zero_of_the_shifts": "The blank only adds HfO₂ to HfO₂, which should shift nothing, yet its vacuum step lies 0.26 ± 0.05 V from that of the stack with no layer, for an unknown cause. So the zero of these shifts is unsure by about that much, and those from the blank were mostly more negative than the measured ones.", "threshold_shift_of_all_cells_V": {"mean": -0.831, "standard_error": 0.078, "cells": 123, "mean_from_the_stack_with_no_layer": -0.569}, "r2SCAN": {"vacuum_step_hafnia_less_silica_eV": -1.297, "slab_gap_eV": 2.861, "highest_filled_state_shares": {"O": 0.5, "Si": 0.02, "Hf": 0.0, "Ag": 0.47, "Mg": 0.0}, "lowest_empty_state_shares": {"O": 0.43, "Si": 0.06, "Hf": 0.01, "Ag": 0.49, "Mg": 0.01}, "threshold_shift_V": -0.321, "largest_force_left_eV_per_angstrom": 0.08, "dopants": {"Ag": {"effective_coordination_number": 2.57, "oxygen_bond_angstrom": 2.241, "share_of_its_oxygens_on_Si": 0.67, "share_of_its_oxygens_on_Hf": 0.53}, "Mg": {"effective_coordination_number": 3.56, "oxygen_bond_angstrom": 1.944, "share_of_its_oxygens_on_Si": 0.43, "share_of_its_oxygens_on_Hf": 0.71}}, "Si_O_Si_bridges": 43, "oxygens_on_one_Si": 10, "O_O_bonds": 0}, "structure_from_the_learned_potentials": {"cell_angstrom": [10.5, 10.5, 29.0], "elements": "O O O O O O Si Si O Si Si O Si Si O O O Si O O O O O Si O Si O O O O O O Si O O Si Si Si O Si O O O O Si O O O Si O O Si Si Si O Si O O O Si O Si O O O Si O O O Si O O O Hf O Hf O O Hf O O O O O Hf Hf O O O O O O Hf O Hf O O O O Hf O O O O O O Hf Hf Hf Hf O O Hf O O O Hf Hf O O O Hf O O O Hf Hf Hf O Hf O O O Hf Hf O O Hf O O O O O Hf O Ag Ag Ag O Ag O O Ag Mg Mg O Ag", "tags": "0100101101011100000011111000011001011101100101010000111000100011111111112112211222121222121121121111222111121211222221222121222221211211121121111111111111111", "positions_angstrom": [[6.141, 8.973, 7.655], [10.331, 3.793, 11.846], [9.391, 1.949, 9.415], [10.166, 5.298, 6.609], [1.232, 7.925, 10.262], [6.963, 2.756, 8.767], [8.32, 3.21, 9.526], [0.923, 6.544, 15.979], [1.742, 6.793, 5.837], [2.22, 6.834, 10.967], [8.683, 5.002, 7.215], [8.788, 0.353, 11.475], [8.792, 4.168, 12.241], [3.411, 9.697, 14.73], [5.403, 3.307, 6.809], [3.148, 7.397, 8.013], [1.824, 9.548, 8.338], [3.17, 6.574, 6.609], [3.683, 3.306, 8.787], [4.172, 9.455, 9.404], [2.307, 7.014, 12.595], [8.401, 3.653, 13.673], [8.086, 8.328, 11.587], [3.799, 3.035, 10.403], [3.768, 6.787, 10.461], [0.199, 6.823, 6.359], [8.494, 9.266, 6.931], [4.538, 7.1, 5.88], [6.724, 8.22, 5.359], [4.573, 1.732, 10.888], [1.981, 4.508, 13.16], [7.877, 6.436, 6.993], [0.592, 8.653, 8.925], [2.264, 2.947, 11.026], [10.077, 9.801, 9.408], [9.041, 0.427, 9.881], [2.791, 5.844, 13.672], [6.291, 8.788, 14.252], [7.638, 0.006, 9.169], [7.394, 6.915, 12.114], [4.683, 8.977, 13.919], [3.407, 5.007, 6.86], [8.854, 4.558, 8.788], [1.527, 5.402, 10.677], [5.357, 8.448, 6.298], [8.549, 5.804, 12.228], [4.016, 9.436, 6.64], [3.864, 0.75, 14.865], [8.147, 7.855, 6.149], [7.968, 3.675, 6.529], [6.979, 1.038, 6.822], [7.304, 10.127, 7.642], [0.386, 9.132, 14.599], [5.002, 5.745, 10.276], [7.182, 9.919, 13.426], [4.506, 4.257, 7.776], [0.11, 7.644, 7.761], [5.345, 5.358, 8.689], [6.767, 7.349, 13.563], [3.329, 9.028, 8.088], [9.567, 7.525, 5.381], [6.842, 2.643, 7.157], [7.91, 3.525, 11.042], [0.018, 5.212, 16.181], [1.902, 9.55, 14.065], [8.505, 9.647, 12.515], [4.568, 4.366, 11.0], [2.317, 6.149, 15.222], [6.297, 6.452, 10.993], [1.388, 4.139, 11.686], [1.097, 7.342, 17.402], [9.842, 9.45, 13.383], [10.342, 3.576, 23.639], [3.504, 9.204, 18.096], [1.662, 4.721, 18.217], [10.34, 10.266, 22.113], [5.09, 9.148, 21.826], [6.795, 5.36, 19.936], [5.155, 6.601, 19.47], [5.09, 6.426, 21.627], [5.091, 3.896, 21.817], [6.838, 3.577, 23.636], [3.21, 2.53, 20.098], [8.59, 9.151, 21.82], [4.997, 1.214, 19.596], [6.84, 5.015, 22.107], [10.343, 6.382, 23.578], [10.338, 1.133, 23.59], [5.488, 2.972, 18.982], [1.589, 9.146, 21.822], [10.213, 5.219, 19.874], [3.41, 5.299, 20.026], [1.589, 7.674, 23.21], [3.429, 10.397, 19.935], [3.529, 3.831, 18.569], [8.591, 3.901, 21.824], [5.155, 0.074, 17.839], [0.223, 7.535, 14.89], [8.197, 3.053, 19.117], [6.905, 9.105, 17.857], [5.098, 1.175, 21.629], [8.59, 6.428, 21.624], [3.337, 8.822, 23.641], [6.847, 0.306, 19.928], [5.17, 7.934, 17.863], [0.147, 2.308, 18.846], [6.875, 3.961, 17.87], [1.59, 2.427, 23.215], [8.519, 6.7, 19.461], [5.09, 7.675, 23.213], [10.408, 7.766, 19.599], [5.944, 2.954, 16.362], [10.342, 5.013, 22.107], [3.341, 6.379, 23.582], [1.595, 6.423, 21.624], [10.338, 8.823, 23.637], [3.34, 10.26, 22.112], [10.058, 4.107, 18.076], [6.839, 6.383, 23.581], [6.84, 8.824, 23.639], [8.591, 1.181, 21.629], [1.749, 1.224, 19.41], [1.592, 3.894, 21.82], [8.58, 10.492, 17.965], [3.341, 3.574, 23.638], [3.341, 5.012, 22.108], [8.589, 7.678, 23.209], [5.092, 2.429, 23.211], [3.343, 1.132, 23.582], [8.735, 1.237, 19.538], [1.586, 1.174, 21.632], [6.861, 7.927, 19.62], [3.151, 7.676, 19.35], [6.84, 10.266, 22.114], [10.296, 9.174, 18.075], [8.611, 7.996, 17.775], [5.036, 5.222, 17.921], [8.591, 2.428, 23.216], [3.305, 8.962, 16.147], [8.761, 3.25, 16.673], [6.845, 1.134, 23.59], [10.378, 10.495, 19.942], [8.386, 5.412, 17.899], [1.524, 6.438, 19.423], [10.426, 9.848, 15.974], [9.428, 1.318, 16.024], [4.415, 1.459, 12.95], [3.077, 10.398, 11.059], [6.647, 8.915, 15.813], [5.97, 9.06, 10.452], [3.097, 2.013, 17.714], [1.65, 10.104, 18.12], [5.331, 4.164, 14.793], [9.088, 4.392, 15.21], [4.593, 1.537, 16.462], [4.374, 5.689, 13.738], [4.747, 6.647, 15.928]]}, "structure_after_r2SCAN": {"cell_angstrom": [10.5, 10.5, 29.0], "elements": "O O O O O O Si Si O Si Si O Si Si O O O Si O O O O O Si O Si O O O O O O Si O O Si Si Si O Si O O O O Si O O O Si O O Si Si Si O Si O O O Si O Si O O O Si O O O Si O O O Hf O Hf O O Hf O O O O O Hf Hf O O O O O O Hf O Hf O O O O Hf O O O O O O Hf Hf Hf Hf O O Hf O O O Hf Hf O O O Hf O O O Hf Hf Hf O Hf O O O Hf Hf O O Hf O O O O O Hf O Ag Ag Ag O Ag O O Ag Mg Mg O Ag", "tags": "0100101101011100000011111000011001011101100101010000111000100011111111112112211222121222121121121111222111121211222221222121222221211211121121111111111111111", "positions_angstrom": [[6.141, 8.973, 7.655], [10.302, 3.762, 11.988], [9.391, 1.949, 9.415], [10.166, 5.298, 6.609], [1.22, 7.904, 10.261], [6.963, 2.756, 8.767], [8.319, 3.21, 9.528], [0.958, 6.293, 15.786], [1.742, 6.793, 5.837], [2.172, 6.765, 10.954], [8.683, 5.002, 7.215], [8.804, 0.367, 11.47], [8.765, 4.285, 12.212], [3.381, 9.466, 14.498], [5.403, 3.307, 6.809], [3.148, 7.397, 8.013], [1.824, 9.548, 8.338], [3.17, 6.574, 6.609], [3.683, 3.306, 8.787], [4.172, 9.455, 9.404], [2.336, 6.882, 12.578], [8.16, 4.041, 13.647], [7.994, 8.376, 11.4], [3.753, 3.008, 10.384], [3.701, 6.731, 10.407], [0.199, 6.823, 6.359], [8.494, 9.266, 6.931], [4.538, 7.1, 5.88], [6.724, 8.22, 5.359], [4.534, 1.689, 10.82], [2.113, 4.346, 13.065], [7.877, 6.436, 6.993], [0.592, 8.653, 8.925], [2.185, 2.881, 10.923], [10.077, 9.801, 9.408], [9.043, 0.43, 9.872], [2.887, 5.685, 13.584], [6.297, 8.686, 14.118], [7.638, 0.006, 9.169], [7.414, 6.922, 11.938], [4.703, 8.826, 13.699], [3.407, 5.007, 6.86], [8.854, 4.558, 8.788], [1.431, 5.353, 10.672], [5.357, 8.448, 6.298], [8.652, 5.901, 11.915], [4.016, 9.436, 6.64], [3.776, 0.526, 14.678], [8.147, 7.855, 6.149], [7.968, 3.675, 6.529], [6.979, 1.038, 6.822], [7.304, 10.127, 7.642], [0.388, 8.87, 14.392], [4.956, 5.718, 10.263], [7.177, 9.872, 13.348], [4.506, 4.257, 7.776], [0.11, 7.644, 7.761], [5.345, 5.358, 8.689], [6.87, 7.288, 13.439], [3.329, 9.028, 8.088], [9.567, 7.525, 5.381], [6.842, 2.643, 7.157], [7.928, 3.514, 11.048], [0.028, 4.993, 16.005], [1.874, 9.344, 13.829], [8.484, 9.592, 12.413], [4.51, 4.336, 10.992], [2.397, 5.913, 15.136], [6.247, 6.428, 10.939], [1.349, 4.064, 11.66], [1.114, 7.099, 17.206], [9.818, 9.217, 13.212], [10.296, 3.227, 23.376], [3.445, 8.862, 17.84], [1.629, 4.392, 17.997], [10.294, 9.917, 21.85], [5.044, 8.799, 21.563], [6.769, 5.014, 19.65], [5.107, 6.275, 19.218], [5.044, 6.077, 21.364], [5.045, 3.548, 21.554], [6.792, 3.228, 23.373], [3.173, 2.198, 19.867], [8.544, 8.802, 21.558], [4.928, 0.893, 19.35], [6.794, 4.666, 21.844], [10.297, 6.033, 23.316], [10.292, 0.784, 23.327], [5.447, 2.646, 18.758], [1.543, 8.798, 21.559], [10.129, 4.89, 19.578], [3.378, 4.959, 19.78], [1.543, 7.325, 22.947], [3.379, 10.056, 19.685], [3.493, 3.513, 18.328], [8.545, 3.552, 21.562], [5.072, -0.234, 17.607], [0.265, 7.269, 14.675], [8.188, 2.746, 18.837], [6.862, 8.875, 17.743], [5.052, 0.826, 21.366], [8.544, 6.08, 21.361], [3.291, 8.473, 23.378], [6.804, -0.069, 19.622], [5.15, 7.636, 17.647], [0.103, 1.966, 18.597], [6.813, 3.645, 17.645], [1.544, 2.078, 22.952], [8.472, 6.364, 19.179], [5.044, 7.326, 22.95], [10.356, 7.428, 19.362], [5.895, 2.656, 16.143], [10.296, 4.664, 21.844], [3.295, 6.031, 23.32], [1.549, 6.075, 21.362], [10.292, 8.475, 23.374], [3.294, 9.912, 21.849], [10.042, 3.752, 17.807], [6.793, 6.034, 23.318], [6.794, 8.476, 23.376], [8.545, 0.832, 21.366], [1.714, 0.897, 19.161], [1.546, 3.545, 21.558], [8.562, 10.218, 17.707], [3.295, 3.225, 23.375], [3.295, 4.663, 21.845], [8.543, 7.33, 22.946], [5.046, 2.08, 22.948], [3.297, 0.783, 23.319], [8.715, 0.931, 19.279], [1.54, 0.825, 21.369], [6.816, 7.588, 19.424], [3.122, 7.333, 19.114], [6.794, 9.918, 21.851], [10.258, 8.873, 17.849], [8.547, 7.718, 17.571], [4.984, 4.903, 17.676], [8.545, 2.079, 22.953], [3.273, 8.683, 15.887], [8.786, 2.969, 16.381], [6.799, 0.785, 23.327], [10.33, 10.161, 19.688], [8.3, 5.126, 17.508], [1.481, 6.119, 19.174], [10.42, 9.561, 15.775], [9.489, 1.066, 15.743], [4.349, 1.329, 12.839], [2.89, 10.405, 10.941], [6.595, 8.78, 15.682], [5.875, 9.38, 10.644], [3.047, 1.69, 17.501], [1.613, 9.791, 17.885], [5.504, 3.887, 14.456], [8.783, 4.582, 15.315], [4.556, 1.245, 16.26], [4.477, 5.572, 13.625], [4.988, 6.412, 15.677]]}, "run_times": ["melt and quench of 2 cells with the learned potential PET-MAD, 64 runs (157 atoms): 2,581 to 6,597 s each on 4 vCPUs (AMD EPYC, Intel Xeon).", "r²SCAN relaxation, 125 runs (157 atoms): 120 to 1,118 s each on 16 vCPUs (AMD EPYC, Intel Xeon).", "HSE06 single point, 4 runs (157 atoms): 373 to 488 s each on 16 vCPUs (AMD EPYC)."]}